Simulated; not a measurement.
{"formula": "BiInO3", "space_group": "Pna2_1", "property": "pair of antisites", "of": {"defect": "Bi and In on each other's sites", "charge": 0}, "method": {"name": "r²SCAN supercell, relaxed in a fixed cell", "program": "dft", "known_error": "It wasn't checked against measurement; in seven tests a larger cell changed it by up to 0.34 eV, and may change it by more where the two atoms aren't neighbours or leave their sites."}, "notes": ["Two nearby atoms of unlike elements, from among Bi and In, were exchanged in a supercell of 80 atoms that repeats every 11.2 Å, and all atoms were relaxed in the fixed cell.", "Only the neutral defect was calculated, though in a crystal with a gap a charged one may cost less.", "The values leave out spin–orbit coupling.", "The remaining notes are on the crystal's structure and ground state.", "With spin–orbit coupling a gap in r²SCAN is usually too narrow, so it needn't be nearer the real one than the gap without."], "structure": {"cell": {"a": 5.965, "b": 5.624, "c": 8.436}, "sites": [["Bi", "4a", 0.062, 0.0049, 0], ["In", "4a", 0.0023, 0.5023, 0.2208], ["O", "4a", 0.0457, 0.611, 0.4619], ["O", "4a", 0.1671, 0.163, 0.2254], ["O", "4a", 0.2045, 0.197, 0.6427]], "relaxed_in": "r²SCAN", "starting_structure": "a calculated one from the Materials Project"}, "values": {"energy_to_exchange_two_nearby_atoms_eV": 1.35}, "ground_state": {"method": "r²SCAN", "program": "dft", "energy_above_hull_meV_per_atom": 29, "magnetic_order": "none"}, "notes_on_the_results": {"notes": ["The cheapest pair is Bi–In (3.22 Å), whose exchange takes 1.35 eV.", "The mean distance to the atoms that were nearest to each site goes from 2.30 to 2.23 Å with In on Bi's site (4 O, which end at 2.16 to 2.33 Å) and from 2.19 to 2.34 Å with Bi on In's site (6 O). The distances that shorten by 0.4 Å or more, to under 3.6 Å, are 1 In–O from 2.85 to 2.38 Å and 1 O–O from 3.76 to 3.36 Å.", "The crystal's gap in r²SCAN is 3.47 eV, and the swap leaves 2.0 electrons in it, about 0.5 eV above the valence band. Its empty levels lie down to about 0.2 eV under the conduction band.", "A learned potential (PET-OMat) gave DFT its first guesses, and found no other low minimum by pushing the atoms around this pair, leaving aside any in which it goes back. Also relaxed: Bi–In (3.40 Å), 0.02 eV higher; Bi–In (3.66 Å), 0.03 eV higher; Bi–In (3.51 Å), 0.04 eV higher; Bi–In (3.38 Å), 0.04 eV higher.", "The remaining notes are on the crystal's structure and ground state.", "Without spin–orbit coupling, a wide gap in r²SCAN of an oxide of Bi is typically within about 10% of the measured edge of absorption."]}, "run_times": {"this_property": ["The learned potential PET-OMat, relaxations of a supercell with an antisite pair (80 atoms, 5 defect positions): 25 s on 16 vCPUs (Intel Xeon).", "r²SCAN relaxation in a fixed cell, 6 runs (80 atoms, 8 k-points, 5 steps): 31 to 46 s each on 16 vCPUs (AMD EPYC), summing to 4.2 min.", "r²SCAN single point, 15 runs (80 atoms): from 43 s (16 k-points) to 59 s (8 k-points, spin-polarised) on 16 vCPUs (AMD EPYC), summing to 12 min.", "r²SCAN single point, 2 runs (20 atoms): 12 s (32 k-points) and 20 s (64 k-points) on 4 vCPUs (AMD EPYC).", "Together these used 4.5 vCPU-hours.", "Its runs, timed or not, include those on the perfect crystal."]}}